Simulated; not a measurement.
{"formula": "TiNb5C6", "space_group": "C2/m", "property": "electric field gradients and quadrupole couplings", "method": {"name": "r²SCAN", "program": "dft", "known_error": "In our tests on 74 crystals, 83 quadrupole couplings of various elements lay typically 10% from the measured ones, and within 25% four times in five, though small ones can be far off."}, "notes": ["The gradients are for atoms at rest. Vzz is the tensor's principal value of largest size. A coupling is the size of eQVzz/h, for the isotope's tabulated quadrupole moment Q (Stone, IAEA, INDC(NDS)-0833, 2021). A site's number counts its element's sites in the structure's order."], "caution": "Some of these results are doubtful; see the notes after them.", "structure": {"cell": {"a": 5.459, "b": 9.459, "c": 5.459, "beta": 109.46}, "sites": [["Ti", "2a", 0, 0, 0], ["Nb", "2d", 0, 0.5, 0.5], ["Nb", "4g", 0, 0.3334, 0], ["Nb", "4h", 0, 0.1652, 0.5], ["C", "4i", 0.2468, 0, 0.7533], ["C", "8j", 0.2473, 0.1646, 0.2481]], "relaxed_in": "r²SCAN", "starting_structure": "a calculated one from the Alexandria database"}, "values": {"sites": {"Ti": {"Vzz_1e21_V_per_m2": -0.08, "asymmetry": 0.23, "isotope": "49Ti", "quadrupole_coupling_size_MHz": 0.46, "highest_NQR_line_MHz": 0.098}, "Nb1": {"Vzz_1e21_V_per_m2": -1.44, "asymmetry": 0.88, "Vzz_axis": "at 44° to its shortest bond (to C)", "isotope": "93Nb", "quadrupole_coupling_size_MHz": 11.1, "highest_NQR_line_MHz": 1.73}, "Nb2": {"Vzz_1e21_V_per_m2": 0.74, "asymmetry": 0.0, "Vzz_axis": "at 55° to its shortest bond (to C)", "isotope": "93Nb", "quadrupole_coupling_size_MHz": 5.76, "highest_NQR_line_MHz": 0.96}, "Nb3": {"Vzz_1e21_V_per_m2": -0.89, "asymmetry": 0.3, "Vzz_axis": "at 74° to its shortest bond (to C)", "isotope": "93Nb", "quadrupole_coupling_size_MHz": 6.85, "highest_NQR_line_MHz": 1.13}, "C1": {"Vzz_1e21_V_per_m2": 0.22, "asymmetry": 0.33}, "C2": {"Vzz_1e21_V_per_m2": 0.19, "asymmetry": 0.24}}}, "ground_state": {"method": "r²SCAN", "program": "dft", "energy_above_hull_meV_per_atom": 0, "magnetic_order": "none"}, "notes_on_the_results": {"notes": ["By Löwdin's projections, Nb1's d orbitals hold 3.92 electrons, and dxy + dx²−y² − (dxz + dyz)/2 − dz² is 0.00, with z along the axis of Vzz; Nb2's d orbitals hold 3.91 electrons, and dxy + dx²−y² − (dxz + dyz)/2 − dz² is +0.01, with z along the axis of Vzz; Nb3's d orbitals hold 3.91 electrons, and dxy + dx²−y² − (dxz + dyz)/2 − dz² is 0.00, with z along the axis of Vzz. These counts move charge from anions to cations, so they compare only between sites with like neighbours, and to about 0.03 electron. A positive imbalance makes Vzz more positive, but uneven p orbitals, which aren't counted, often outweigh it.", "At Ti, C1 and C2, a coarser mesh of k-points may change the gradient by up to a quarter, or by 0.04 × 10²¹ V/m² where it is small.", "Where the asymmetry is near 1, Vzz's sign and axis say little."]}, "run_times": {"this_property": ["r²SCAN single point with electric field gradients, 2 runs (12 atoms): 12 s (9×9×9 k-mesh) and 16 s (1,470 k-points) on 16 vCPUs (AMD EPYC).", "r²SCAN single point (12 atoms, 9×9×9 k-mesh): 15 s on 16 vCPUs (AMD EPYC).", "Together these used 11 vCPU-minutes."]}}